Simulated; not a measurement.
{"step": "N2H4* → NH2NH* + H*", "covered_by": "Me-amd*, 4 in the cell, or 2.5 a nm²", "abbreviations": {"Me-amd": "N,N'-dimethylacetamidinate, C4H9N2"}, "face": "Rh(111)", "about": "Part of a network of reactions for the thermal atomic layer deposition of Rh on itself. The slab was cut from the crystal at rev-vdW-DF2's lattice (a = 3.811 Å), and is 6.6 Å thick, with its lowest 50% of atoms held. In rev-vdW-DF2's tests of this slab with Cl, CO and an adatom, a finer k-mesh than the energies' moved an energy of adsorption by up to 0.01 eV (0.6%), a wider cell (where the site was the same) by 0.04 eV (2.1%), and more held layers by 0.06 eV (3.0%), where the percentages are of those energies' mean size. The clean slab has no moment in rev-vdW-DF2, but r²SCAN+rVV10 has a magnetic state that is 3 meV an atom lower, which isn't used.", "method": "Plane-wave PAW DFT in our DFT code. rev-vdW-DF2 made the structures and vibrations, from starts that learned potentials proposed, and r²SCAN+rVV10, optB88-vdW and RPBE are single points on those structures. optB88-vdW is close kin to rev-vdW-DF2, so their agreement shows little. RPBE has no dispersion, so it binds large fragments too weakly, to the slab and to each other. A star marks what is adsorbed. Energies are electronic, with no zero-point energy unless they say so. PET-MAD ran with D3 dispersion. The slab is Rh100, with its lowest 50 atoms held, in a cell of 1.57 nm² by 25 Å, with a dipole correction. Its k-mesh is 2×2 shifted for structures and 3×3 for energies, which are extrapolated from a Gaussian smearing of 0.2 eV. Each energy had a search for lower electronic states. rev-vdW-DF2's also tested for a magnet, and the other methods have spin only where it found one. In a bond or a structure the slab's atoms are marked (s) and the layer's (l), and z is from the slab's highest atom under the layer alone. Atoms count as bonded within 1.22 times the sum of their covalent radii plus 0.1 Å, and hollows of different stacking aren't told apart. Wavenumbers are with the slab held still, so by the reduced mass the stretch of a bond to one of its atoms is too low, by up to about half where that atom is much the lighter. The layer is held still too, so the stretch of a heavy atom's bond to one of its light atoms can be several times too low. The layer's copies are spectators, and whatever the equation names is added to them. Every structure has that same count, which stay whole on the slab but are arranged anew, and its energy is taken against the layer alone, as its own search arranged it, which needn't be the lowest way. What is added can squeeze the spectators into the rest of a small cell, which can cost more than on a wide face at this coverage. Only a metal atom that is added, bare or in a complex, may bond to spectators, and not if one of its ligands is their like. Any other bond to one counts as another species, and so as another step. Whether such a layer would form, or last at a process's temperature, isn't tested here. Each reactant and product is at its lowest found, in a cell of its own with the whole layer.", "the_layer_alone_in_rev-vdW-DF2": {"copies_by_their_bonds": {"N to 1 Rh (×2)": 4}}, "search": "The learned potential PET-MAD began 18 scans and 40 guesses with the bonds half made, tried tops in 112 further arrangements of the spectators, and refined the lowest. DFT tried 3 of its lowest paths, and a lower one may exist. Moves between sites, of the spectators too, are taken to be faster than the step.", "known_errors": ["Against 15 barriers of small molecules on Ru, Rh, Ir and NiAl, derived from measurements (three are those of functionals that match molecular beams, one of them RPBE), the mean absolute error was 0.41 eV (46% of the mean size) in rev-vdW-DF2, 0.50 (55%) in r²SCAN+rVV10, 0.35 (39%) in optB88-vdW and 0.16 (18%) in RPBE. On average rev-vdW-DF2 put the 7 from the gas 0.56 eV (77%) too low, the 5 splittings on the surface 0.29 eV (31%) too low and the 3 recombinations 0.28 eV (22%) too high. In rev-vdW-DF2, 29 differences between them of over 0.2 eV (0.87 on average) were 58% off, and 86% had the right sign. So rev-vdW-DF2 missed our pass mark (0.2 eV and 25%, with differences under 50% off and 85% right in sign). RPBE met it. Trends between faces are barely tested. No measured case had a halogen, a precursor or a large ligand, or was on Mo or a silicide.", "That check is of clean faces. Among spectators only two values were checked, water's binding among O on Ru and CO's barrier to burning among O on Rh (with 0.44 of a layer, against the measured 0.5), and the mean absolute error was 0.18 eV (20% of the mean size) in rev-vdW-DF2, 0.33 (37%) in r²SCAN+rVV10, 0.18 (21%) in optB88-vdW and 0.27 (30%) in RPBE. These are too few for a pass.", "A lower arrangement may exist. A fragment that is no step's reactant has seldom had such a start.", "Of 161 random states and tops on covered faces, a search twice as long from another seed found one lower by over 0.1 eV for 29 (18%), by 1.12 eV at most, and only a higher one for 25. It found one for 1 of the 2 that had none.", "In 14 random cases with no spin in the narrower cells, VASP's r²SCAN+rVV10 gave the saddles' heights over their two ends within 0.008 eV of this program's on average (1.0% of their mean size), and 0.04 eV at worst."], "outcome": "The top is a saddle that was converged on DFT's forces, with a negative curvature along its mode. DFT relaxations from its two sides gave the structures before and after it. Those could stop at 0.05 eV/Å, so either may be a shelf and no true minimum.", "top_above_the_reactants_eV": {"covered": {"rev-vdW-DF2": 0.78, "r²SCAN+rVV10": 0.8, "optB88-vdW": 0.86, "RPBE": 0.96, "range": "0.18 eV, 21% of their mean size (0.08 eV without RPBE)"}, "clean": {"rev-vdW-DF2": 0.83, "r²SCAN+rVV10": 0.88, "optB88-vdW": 0.86, "RPBE": 0.88}}, "top_above_the_free_molecule_eV": {"covered": {"rev-vdW-DF2": -0.51, "r²SCAN+rVV10": -0.68, "optB88-vdW": -0.48, "RPBE": 0.81, "range": "1.49 eV, 240% of their mean size (0.20 eV without RPBE)", "signs": "differ, but only by RPBE's"}, "clean": {"rev-vdW-DF2": -0.73, "r²SCAN+rVV10": -0.88, "optB88-vdW": -0.66, "RPBE": 0.28}}, "top_above_the_products_eV": {"covered": {"rev-vdW-DF2": 1.18, "r²SCAN+rVV10": 1.32, "optB88-vdW": 1.13, "RPBE": 1.05, "range": "0.27 eV, 23% of their mean size (0.19 eV without RPBE)"}, "clean": {"rev-vdW-DF2": 1.24, "r²SCAN+rVV10": 1.38, "optB88-vdW": 1.21, "RPBE": 1.16}}, "reaction_energy_eV": {"covered": {"rev-vdW-DF2": -0.4, "r²SCAN+rVV10": -0.52, "optB88-vdW": -0.27, "RPBE": -0.09, "range": "0.43 eV, 134% of their mean size (0.25 eV without RPBE)", "signs": "agree"}, "clean": {"rev-vdW-DF2": -0.4, "r²SCAN+rVV10": -0.5, "optB88-vdW": -0.35, "RPBE": -0.28}}, "rise_of_the_top_from_the_clean_face_eV": {"rev-vdW-DF2": 0.22, "r²SCAN+rVV10": 0.2, "optB88-vdW": 0.18, "RPBE": 0.54, "range": "0.36 eV, 126% of their mean size (0.04 eV without RPBE)", "signs": "agree"}, "rates": {"about": "By transition-state theory, at kT/h over the highest in free energy of the top and the two sides, with no tunnelling, diffusion or count of equivalent paths. Where two fragments meet, a constant is per site, and is to be multiplied by both coverages. The adsorbate's atoms vibrate harmonically on a rigid slab, with imaginary modes and those under 50 cm⁻¹ raised to that, which understates the entropy of what is loosely bound. They leave out the layer's own vibrations and the entropy of its arrangements.", "°C": [200, 300, 400], "forward": {"rev-vdW-DF2_zero_point_change_to_the_top_eV": -0.23, "rev-vdW-DF2_prefactor_over_the_top_at_300_°C_per_s": "2.1e+12", "log10_rate_constant_per_s": {"rev-vdW-DF2": [6.4, 7.5, 8.3], "r²SCAN+rVV10": [6.2, 7.3, 8.1], "optB88-vdW": [5.6, 6.8, 7.7], "RPBE": [4.5, 5.9, 6.9], "range": [1.9, 1.6, 1.4], "range_without_RPBE": [0.8, 0.7, 0.6]}}, "backward": {"rev-vdW-DF2_zero_point_change_to_the_top_eV": -0.07, "rev-vdW-DF2_prefactor_over_the_top_at_300_°C_per_s": "2.1e+13", "log10_rate_constant_per_s": {"rev-vdW-DF2": [1.5, 3.6, 5.1], "r²SCAN+rVV10": [0.0, 2.4, 4.1], "optB88-vdW": [2.0, 4.0, 5.5], "RPBE": [2.8, 4.7, 6.1], "range": [2.8, 2.3, 2.0], "range_without_RPBE": [2.0, 1.6, 1.4]}}, "from_the_gas": {"about": "Of an ideal gas that is trapped at every collision, and then either leaves or takes this step, on 15 sites a nm². It assumes a free way to where the path begins, which may be a ready hole in the layer, so the real chance may be orders of magnitude lower.", "collisions_per_site_and_s_at_10_Pa": [14000.0, 13000.0, 12000.0], "log10_chance_per_collision_if_the_way_in_is_free": {"rev-vdW-DF2": [0.0, 0.0, -0.1], "r²SCAN+rVV10": [0.0, 0.0, 0.0], "optB88-vdW": [0.0, 0.0, -0.1], "RPBE": [-11.6, -10.3, -9.3], "range": [11.6, 10.3, 9.3], "range_without_RPBE": [0.0, 0.0, 0.1]}}}, "in_rev-vdW-DF2": {"apart": {"N2H4*": "N to 1 Rh", "H*": "H to 3 Rh", "NH2NH*": "N to 2 Rh; N to 1 Rh"}, "along_the_path": {"before": {"eV_against_the_top_on_the_structures_mesh": -0.79, "parting_N1–H2_Å": 1.03, "bonded": "N to 1 Rh (×2)"}, "top": {"eV_against_the_top_on_the_structures_mesh": 0.0, "parting_N1–H2_Å": 1.5, "bonded": "N to 1 Rh (×2); H to 1 Rh"}, "after": {"eV_against_the_top_on_the_structures_mesh": -0.81, "parting_N1–H2_Å": 3.49, "bonded": "N to 1 Rh (×2); H to 3 Rh"}}, "at_the_top": {"bonds_to_the_slab_Å": {"N1–Rh(s)": [2.08], "H2–Rh(s)": [1.72], "N4–Rh(s)": [2.12]}, "own_bonds_Å": {"N1–H3": 1.03, "N1–N4": 1.44, "N4–H5": 1.03, "N4–H6": 1.03}, "bader_charge_e": -0.02, "bader_charges_e": {"N1": -0.62, "H2": 0.14, "H3": 0.35, "N4": -0.66, "H5": 0.37, "H6": 0.39}, "work_function_eV": {"the_layer_alone": 3.09, "with_it": 2.91}, "wavenumbers_cm-1": "982i 163 198 277 373 436 544 606 700 880 1000 1068 1134 1264 1525 3254 3262 3350", "to_the_nearest_spectators_Å": ["H6–N(l) 2.30", "H5–H(l) 2.46", "H3–C(l) 2.61"], "structure_Å": "N1 0.00 0.00 1.89; H2 -1.24 -0.66 1.37; H3 0.71 -0.20 2.61; N4 -0.44 1.36 1.95; H5 -1.32 1.46 2.47; H6 0.27 2.01 2.30; Rh(s) 0.58 -0.39 -0.06; Rh(s) -2.12 -0.49 -0.10; Rh(s) -0.76 1.89 -0.08; N(l) 0.46 4.29 2.06; H(l) -3.28 0.17 3.21; C(l) 2.83 -1.72 2.67"}}, "notes": ["Some of the clean face's values are from a cell of another width."], "doubts": ["The barrier to getting through the layer from the gas has no estimate here, and may be what limits this step."], "run_times": ["a search for a fragment's layers with the learned potential PET-MAD (220 atoms): 6,507 s on 16 vCPUs (AMD EPYC).", "anneals by molecular dynamics, and relaxations with a learned potential, and not DFT (160 atoms): 91 s on one shared H100.", "relaxations with a learned potential, and not DFT (160 atoms): 2 s on one shared H100.", "rev-vdW-DF2 relaxation of a slab in our DFT code, 4 runs (160 atoms): 304 to 665 s each on 16 vCPUs (AMD EPYC).", "rev-vdW-DF2 single point on a slab in our DFT code, with a search for lower electronic states, 3 runs (160 to 166 atoms): 145 to 2,478 s each on 16 vCPUs (AMD EPYC, Intel Xeon).", "a search for a fragment's poses with the learned potential PET-MAD (106 atoms): 312 s on 16 vCPUs (AMD EPYC).", "a search for a step's saddles with the learned potential PET-MAD, 2 runs (106 to 166 atoms): 2,065 to 3,774 s each on 16 vCPUs (AMD EPYC, Intel Xeon).", "a search for a fragment's poses among spectators with the learned potential PET-MAD (166 atoms): 783 s on 16 vCPUs (AMD EPYC).", "rev-vdW-DF2 search for a saddle and its ends in our DFT code, with the learned potential PET-MAD choosing the steps (166 atoms): 4,508 s on 16 vCPUs (Intel Xeon).", "r²SCAN+rVV10 single point on a slab in our DFT code, with a search for lower electronic states, 2 runs (160 to 166 atoms): 426 to 513 s each on 16 vCPUs (AMD EPYC, Intel Xeon).", "optB88-vdW single point on a slab in our DFT code, with a search for lower electronic states, 2 runs (160 to 166 atoms): 123 to 144 s each on 16 vCPUs (AMD EPYC).", "RPBE single point on a slab in our DFT code, with a search for lower electronic states, 2 runs (160 to 166 atoms): 103 to 175 s each on 16 vCPUs (AMD EPYC).", "rev-vdW-DF2 force constants of an adsorbate by finite differences in our DFT code (166 atoms): 1,332 s on 16 vCPUs (AMD EPYC)."]}